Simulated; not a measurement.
{"formula": "AgRhF4", "space_group": "Cmmm", "property": "band gap under pressure", "method": {"name": "r²SCAN, from cells of slightly less and more volume with the shape and atoms relaxed, at 0 K", "program": "dft", "known_error": "In our tests of r²SCAN on nine mostly stiff crystals without moments, the gap's dE/d ln V was on average 1.0 eV from the measured one and its dE/dP 7 meV per GPa, though a soft crystal's error per GPa can be many times that."}, "notes": ["The remaining notes are on the crystal's structure and ground state.", "r²SCAN puts Cu's and Ag's filled d levels too high, so such a compound's gap is typically 1 to 2 eV too narrow, and can close."], "caution": "Some of these results are doubtful; see the notes after them.", "structure": {"cell": {"a": 7.465, "b": 7.607, "c": 3.11}, "sites": [["Ag", "2a", 0, 0, 0], ["Rh", "2c", 0.5, 0, 0.5], ["F", "4h", 0.2357, 0, 0.5], ["F", "4i", 0, 0.3319, 0]], "relaxed_in": "r²SCAN", "starting_structure": "a calculated one, made by putting other elements into a structure from the Materials Project or the Crystallography Open Database and relaxing it with the learned potential PET-OMat"}, "values": {"gap_slope_with_pressure_meV_per_GPa": -23.1, "gap_slope_with_log_volume_eV": 1.16, "least_direct_gap_slope_with_log_volume_eV": 0.76, "hydrostatic_bulk_modulus_GPa": 50.1}, "ground_state": {"method": "r²SCAN", "program": "dft", "energy_above_hull_meV_per_atom": 54, "band_gap_eV": 1.15, "magnetic_order": "none"}, "notes_on_the_results": {"notes": ["With 2% less and more volume (steps of 0.02 in ln V), and the shape and atoms relaxed, the pressure changes by +1.13 and −0.88 GPa, which is a bulk modulus of 50.1 GPa. Each 1% of volume changes a by 0.14%, b by 0.75% and c by 0.11%.", "The r²SCAN gap changes by −21 meV when squeezed and by +26 meV when stretched, so dE/d ln V is 1.16 eV and dE/dP is −23.1 meV per GPa.", "The least direct gap changes by −13 meV when squeezed and by +18 meV when stretched, so its dE/d ln V is 0.76 eV and its dE/dP is −15.2 meV per GPa.", "Its elastic constants didn't settle whether the structure is mechanically stable, and these results are for it with its symmetry kept.", "A slope of under 1 eV in the volume is within the method's error, so even its sign is unsure.", "The remaining notes are on the crystal's structure and ground state.", "Another structure of this formula, one built by analogy with a form of LiCoF₄, in space group P2_1/c, lies 49 meV per atom below the crystal."]}, "run_times": {"this_property": ["r²SCAN relaxation in a fixed cell, 8 runs (6 atoms, 400 k-points): from 12 s (4 steps) to 19 s (3 steps) on 4 vCPUs, summing to 2.2 min.", "r²SCAN single point with band energies, 3 runs (6 atoms, 90 k-points, bands at 47 k-points): 4 to 8 s each on 4 vCPUs, summing to 16 s.", "Together these used 9.7 vCPU-minutes."]}}